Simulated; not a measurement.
{"formula": "LaV3O9", "space_group": "P2_1/m", "property": "elastic stiffness", "method": {"name": "r²SCAN, from the stresses under strains of about 1% with the atoms relaxed, at 0 K", "program": "dft", "known_error": "In our tests of r²SCAN on semiconductors and insulators without moments, the bulk modulus was typically 6% from the measured one (167 crystals), and the shear modulus 4%, mostly too high (57)."}, "notes": ["The constants are the independent ones, in Voigt's notation, with x along a and y in the plane of a and b.", "The first three moduli are a polycrystal's, as Hill's means of Reuss's and Voigt's bounds, and they give the sound speeds and the Debye temperature. The hydrostatic bulk modulus is a single crystal's, in the limit of zero pressure. The minimum conductivity is Cahill's estimate of what vibrations alone would carry in the same solid fully disordered, at high temperature, and isn't the crystal's.", "An elastically stable crystal can still have unstable vibrations.", "The remaining notes are on the crystal's structure and ground state.", "In our tests on thirteen oxides of pentavalent V, the gap in r²SCAN was from 13% narrower than the measured one to 30% wider, and more often wider."], "caution": "Some of these results are doubtful; see the notes after them.", "values": {"bulk_modulus_GPa": 74.4, "shear_modulus_GPa": 21.4, "young_modulus_GPa": 58.6, "poisson_ratio": 0.37, "elastically_stable": true, "elastic_constants_GPa": {"C11": 90.3, "C12": 53.3, "C13": 55.1, "C22": 173, "C23": 82.9, "C33": 142, "C44": 39.8, "C55": 38.4, "C66": 9.5, "C15": -24.3, "C25": -28.4, "C35": -23.8, "C46": -15.4}, "density_g_per_cm3": 4.19, "hydrostatic_bulk_modulus_GPa": 61.4, "bulk_modulus_bounds_GPa": [61.4, 87.5], "shear_modulus_bounds_GPa": [11.1, 31.8], "universal_anisotropy_index": 9.8, "bulk_over_shear_modulus": 3.47, "young_moduli_along_x_y_z_GPa": [60.5, 115, 89.6], "linear_compressibilities_along_x_y_z_per_TPa": [10.3, 2.82, 3.17], "longitudinal_sound_speed_km_per_s": 4.96, "transverse_sound_speed_km_per_s": 2.26, "mean_sound_speed_km_per_s": 2.55, "debye_temperature_K": 320, "minimum_lattice_thermal_conductivity_W_per_m_K": 0.94}, "structure": {"cell": {"a": 4.973, "b": 9.49, "c": 7.44, "beta": 100.25}, "sites": [["La", "2e", 0.0787, 0.25, 0.0011], ["V", "2e", 0.7359, 0.25, 0.3488], ["V", "4f", 0.4439, 0.5725, 0.3011], ["O", "2e", 0.0656, 0.25, 0.3534], ["O", "2e", 0.6143, 0.25, 0.125], ["O", "2e", 0.7168, 0.25, 0.723], ["O", "4f", 0.2225, 0.009, 0.1443], ["O", "4f", 0.2821, 0.1097, 0.7816], ["O", "4f", 0.3881, 0.5925, 0.5598]], "relaxed_in": "r²SCAN", "starting_structure": "a calculated one from the Materials Project"}, "ground_state": {"method": "r²SCAN", "program": "dft", "energy_above_hull_meV_per_atom": 14, "magnetic_order": "none"}, "notes_on_the_results": {"notes": ["The crystal is so anisotropic that its polycrystal's moduli are only a rough guide."]}, "run_times": {"this_property": ["r²SCAN relaxation in a fixed cell for the elastic constants, 9 runs (26 atoms, 63 k-points): from 16 s (3 steps) to 2.2 min (9 steps) on 16 vCPUs, summing to 11 min."]}}